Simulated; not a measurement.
{"fragment": "cyclo[C(CH2CH3)CH2CH2CH2CH]", "formula": "C7H12", "face": "Co(0001)", "about": "Part of a network of reactions for the thermal atomic layer deposition of Co on itself. The slab was cut from the crystal at rev-vdW-DF2's lattice (a = 2.478, c = 4.003 Å), and is 6.0 Å thick, with its lowest 50% of atoms held. It's a magnet in rev-vdW-DF2, with up to 1.7 μB on an atom, and the learned potentials that proposed its structures take no spin. In rev-vdW-DF2's tests of this slab with Cl, CO and an adatom, a finer k-mesh than the energies' moved an energy of adsorption by up to 0.02 eV (1.2%), a wider cell (where the site was the same) by 0.01 eV (0.7%), and more held layers by 0.02 eV (0.9%), where the percentages are of those energies' mean size. r²SCAN+rVV10 makes the clean slab a stronger magnet than rev-vdW-DF2 does (1.80 μB an atom against 1.67), and can stand apart on it: counted from CH₄ and H₂, it puts a C atom 0.67 eV higher, against at most 0.13 on the pure metals without spin.", "method": "Plane-wave PAW DFT. rev-vdW-DF2 made the structures and vibrations, from starts that learned potentials proposed, and r²SCAN+rVV10, optB88-vdW and RPBE are single points on those structures. optB88-vdW is close kin to rev-vdW-DF2, so their agreement shows little, and RPBE has no dispersion, so it binds large fragments too weakly. A star marks what is adsorbed. Each fragment is alone in its cell on a clean face, where a film that grows is crowded and rough. Energies are electronic, with no zero-point energy unless they say so. The slab is Co64, with its lowest 32 atoms held, in a cell of 0.85 nm² by 25 Å, with a dipole correction. Its k-mesh is 2×2 shifted for structures and 3×3 shifted for energies, which are extrapolated from a Gaussian smearing of 0.2 eV. Each energy had a search for lower electronic states. rev-vdW-DF2's also tested for a magnet, and the other methods have spin only where it found one. Free molecules and solids were relaxed in rev-vdW-DF2 too, in cells and meshes of their own, and each method has one cutoff for them and the slab. Atoms count as bonded within 1.22 times the sum of their covalent radii plus 0.1 Å, and hollows of different stacking aren't told apart. Wavenumbers are with the slab held still, so by the reduced mass the stretch of a bond to one of its atoms is too low, by up to about half where that atom is much the lighter.", "search": "The learned potential PET-MAD relaxed 112 starts, which were made by docking it at random sites. It then tried 96 changes to the lowest. Another learned potential relaxed 144 more starts. DFT relaxed 5 of the proposed structures.", "known_errors": ["Against 9 binding energies of H, O and small molecules on Ru, Rh and Ir, derived from measurements, the mean absolute error was 0.33 eV (29% of the mean size) in rev-vdW-DF2, 0.49 (43%) in r²SCAN+rVV10, 0.33 (29%) in optB88-vdW and 0.29 (25%) in RPBE. In rev-vdW-DF2, all of them were too strong. RPBE's error is mostly that of NH₃ and two alkanes, which it binds too weakly or not at all. In rev-vdW-DF2, 7 differences between them of over 0.2 eV (0.61 on average) were 25% off, and 100% had the right sign. So rev-vdW-DF2 missed our pass mark (0.2 eV and 25%, with differences under 50% off and 85% right in sign). Trends between faces are barely tested. No measured case had a halogen, a precursor or a large ligand, or was on Mo or a compound.", "A random 75 early fragments were searched again, about three times as hard and from another seed. In rev-vdW-DF2 that found a state over 0.1 eV lower (3% of a mean formation energy) in 6 of them, by at most 0.8 eV. The larger ones among them had had about 50 to 65 starts on PET-MAD, where later ones have 112."], "first_starts_that_became_something_else_on_PET-MAD": {"cyclo[C(CHCH3)CH2CH2CH2CH]* + H*": 11, "cyclo[C(CH2CH3)CHCH2CH2CH]* + H*": 1, "cyclo[C(CHCH3)CCH2CH2CH2]* + 2 H*": 1, "cyclo[C(CHCH3)CHCH2CH2CH]* + 2 H*": 1}, "adsorption_energy_eV": {"reaction": "cyclo[C(CH2CH3)CH2CH2CH2CH](g) → cyclo[C(CH2CH3)CH2CH2CH2CH]*", "rev-vdW-DF2": -1.12, "r²SCAN+rVV10": -1.32, "optB88-vdW": -1.07, "RPBE": 0.73, "range": "2.05 eV, 193% of their mean size (0.25 eV without RPBE)", "signs": "differ, but only by RPBE's"}, "formation_energy_eV": {"reaction": "7 CH4(g) → cyclo[C(CH2CH3)CH2CH2CH2CH]* + 8 H2(g)", "rev-vdW-DF2": 4.76, "r²SCAN+rVV10": 5.34, "optB88-vdW": 4.81, "RPBE": 7.52, "range": "2.76 eV, 49% of their mean size (0.58 eV without RPBE)", "signs": "agree"}, "desorption": {"about": "Whole, by detailed balance with an ideal gas, assuming that every collision sticks with no barrier, on 15 sites a nm². It may react sooner. The adsorbate's atoms vibrate harmonically on a rigid slab, with imaginary modes and those under 50 cm⁻¹ raised to that, which understates the entropy of what is loosely bound.", "°C": [200, 300, 400], "rev-vdW-DF2_zero_point_change_on_adsorbing_eV": -0.08, "free_energy_of_adsorption_at_10_Pa_eV": {"rev-vdW-DF2": [0.21, 0.5, 0.78], "r²SCAN+rVV10": [0.01, 0.3, 0.58], "optB88-vdW": [0.26, 0.55, 0.83]}, "log10_rate_constant_per_s": {"rev-vdW-DF2": [6.1, 8.2, 9.7], "r²SCAN+rVV10": [4.0, 6.5, 8.2], "optB88-vdW": [6.7, 8.7, 10.1], "range": [2.7, 2.2, 1.9]}, "unbound_at_this_structure_or_too_weakly_bound_for_a_rate_in": ["RPBE"]}, "in_rev-vdW-DF2": {"bonded": "C to 1 Co; C to 2 Co", "bonds_to_the_slab_Å": {"C8–Co(s)": [2.07], "C9–Co(s)": [2.09, 2.23]}, "own_bonds_Å": {"C1–C5": 1.52, "C5–C8": 1.52, "C8–C9": 1.46, "C9–C11": 1.54, "C11–C14": 1.53, "C8–C17": 1.53, "C14–C17": 1.53}, "bader_charge_e": -0.36, "bader_charges_e": {"C1": 0.01, "C5": 0.04, "C8": -0.11, "C9": -0.27, "C11": -0.0, "C14": 0.03, "C17": 0.03}, "work_function_eV": {"clean": 5.21, "with_it": 3.94}, "d_band_centre_of_the_bonded_atoms_when_clean_eV": -1.39, "moment_of_the_cell_μB": {"clean": 106.89, "with_it": 105.87}, "largest_move_of_a_slab_atom_Å": 0.21, "wavenumbers_cm-1": "62 80 91 134 156 167 184 222 238 258 336 420 464 568 609 734 767 817 834 876 911 940 975 1009 1016 1035 1055 1077 1122 1155 1175 1185 1203 1227 1253 1270 1283 1316 1361 1394 1411 1415 1418 1428 1435 2549 2695 2714 2762 2831 2848 2875 2903 2963 2966 2986 3008", "poses_and_their_eV_above_it_on_the_structures_mesh": [["C to 1 Co; C to 2 Co", 0.0], ["C to 1 Co; C to 2 Co", 0.02], ["C to 1 Co; C to 3 Co", 0.12]], "structure_Å": "C1 0.00 0.00 3.11; H2 0.68 0.13 2.24; H3 0.60 -0.43 3.92; H4 -0.33 1.00 3.41; C5 -1.19 -0.89 2.76; H6 -1.80 -1.03 3.67; H7 -1.87 -0.34 2.06; C8 -0.84 -2.27 2.24; C9 -1.91 -3.16 1.81; H10 -2.95 -2.71 1.91; C11 -1.74 -4.50 2.54; H12 -2.42 -4.50 3.42; H13 -2.03 -5.43 1.98; C14 -0.27 -4.53 2.96; H15 -0.09 -5.14 3.86; H16 0.34 -4.99 2.16; C17 0.11 -3.06 3.14; H18 1.18 -2.86 2.94; H19 -0.08 -2.74 4.18; Co(s) -0.69 -2.60 0.20; Co(s) -3.18 -2.65 0.05"}, "run_times": ["a search for a fragment's poses with the learned potential PET-MAD (83 atoms): 712 s on 16 vCPUs (AMD EPYC).", "relaxations with a learned potential, and not DFT (83 atoms): 22 s on one shared H100.", "rev-vdW-DF2 relaxation of a slab, 6 runs (64 to 83 atoms): 82 to 390 s each on 16 vCPUs (AMD EPYC, Intel Xeon).", "rev-vdW-DF2 single point on a slab, with a search for lower electronic states, 3 runs (64 to 83 atoms): 125 to 637 s each on 16 vCPUs (AMD EPYC, Intel Xeon).", "r²SCAN+rVV10 single point on a slab, with a search for lower electronic states, 2 runs (64 to 83 atoms): 301 to 404 s each on 16 vCPUs (AMD EPYC).", "optB88-vdW single point on a slab, with a search for lower electronic states, 2 runs (64 to 83 atoms): 136 to 430 s each on 16 vCPUs (AMD EPYC, Intel Xeon).", "RPBE single point on a slab, with a search for lower electronic states, 2 runs (64 to 83 atoms): 103 to 353 s each on 16 vCPUs (AMD EPYC, Intel Xeon).", "rev-vdW-DF2 force constants of an adsorbate by finite differences in the DFT code, 4 runs (83 atoms): 500 to 2,007 s each on 16 vCPUs (AMD EPYC, Intel Xeon)."]}